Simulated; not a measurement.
{"formula": "Y6Mg23Ga", "space_group": "Fm-3m", "property": "relaxed structure and formation energy", "method": {"name": "r²SCAN", "program": "dft", "known_error": "On alloys and other crystals with few anions or none in our tests, it missed measured formation enthalpies by 0.05 eV per atom and volumes by 1.5% on average. Its competing phases and elements may have used any of our builds. Put on one zero, their energies agreed within 0.13 meV per atom in nine of ten, but about one magnetic run in fifty ended in another state."}, "notes": ["A learned potential took the relaxation's first steps, and DFT finished it. No distortion of lower symmetry was looked for, except any that an order of spins or orbitals brings, so the crystal may be unstable against one.", "The hull is built from a list of measured and predicted phases of these elements, in the same method. Most of those were relaxed by a learned potential and then loosely by DFT, which in a few left the potential's cell as it was.", "In our tests the cohesive energies of 22 transition metals missed by 0.4 eV per atom on average, and a compound carries its elements' errors in proportion.", "The states at the Fermi level are averaged over about 0.1 eV.", "A label such as Mg1 counts that element's sites, in the structure's order.", "The formation energy is relative to hcp Y (ferromagnetic in r²SCAN, unlike the real metal; the moments lower that metal by about 40 meV per Y atom), hcp Mg and α-Ga.", "Our list of phases has no other structure of this formula, so none was compared."], "values": {"formation_energy_eV_per_atom": -0.129, "energy_above_hull_meV_per_atom": 0, "cohesive_energy_eV_per_atom": 2.36, "band_gap_eV": 0.0, "states_at_fermi_level_per_eV_per_atom": 0.48, "unenhanced_sommerfeld_coefficient_mJ_per_K2_per_mol_of_atoms": 1.14, "density_g_per_cm3": 2.63, "volume_Å3_per_atom": 24.46, "magnetic_order": "none", "dimensions_of_bonding": 3, "is_polar": false, "nearest_neighbours_Å": {"Y–Ga": 2.89, "Mg–Mg": 2.92}, "neighbours": {"Y": "1 Ga at 2.89 Å and 12 Mg (4 at 3.44, 4 at 3.53 and 4 at 3.65 Å)", "Mg1": "8 Mg at 3.01 Å [cube]", "Mg2": "8 Mg (4 at 2.92 and 4 at 3.13 Å) and 4 Y at 3.65 Å [icosahedron]", "Mg3": "10 Mg at 3.01 to 3.48 Å and 3 Y at 3.53 Å", "Mg4": "9 Mg (3 at 2.92, 3 at 3.16 and 3 at 3.32 Å) and 3 Y at 3.44 Å [icosahedron]", "Ga": "6 Y at 2.89 Å [octahedron]"}, "lowest_mixture_of_other_formulas": [{"formula": "Y2Mg7", "space_group": "Cmcm", "share_of_atoms": 0.75, "formation_energy_eV_per_atom": -0.092, "structure_is_by_analogy": true}, {"formula": "Mg", "share_of_atoms": 0.15}, {"formula": "YMgGa", "space_group": "P-62m", "share_of_atoms": 0.1, "formation_energy_eV_per_atom": -0.58, "structure_is_from": "the Materials Project"}], "energy_above_that_mixture_meV_per_atom": -2}, "structure": {"cell": {"a": 14.318}, "sites": [["Y", "24e", 0.298, 0, 0], ["Mg", "4a", 0, 0, 0], ["Mg", "24d", 0, 0.25, 0.25], ["Mg", "32f", 0.1215, 0.1215, 0.1215], ["Mg", "32f", 0.3319, 0.3319, 0.3319], ["Ga", "4b", 0.5, 0.5, 0.5]], "relaxed_in": "r²SCAN", "before_relaxation": {"source": "a guess, made by putting other elements into another crystal's structure, and relaxing or resizing it with learned potentials", "space_group": "Fm-3m", "cell": {"a": 14.315}, "sites": [["Y", "24e", 0.2975, 0, 0], ["Mg", "4a", 0, 0, 0], ["Mg", "24d", 0, 0.25, 0.25], ["Mg", "32f", 0.1201, 0.1201, 0.1201], ["Mg", "32f", 0.3305, 0.3305, 0.3305], ["Ga", "4b", 0.5, 0.5, 0.5]]}}, "notes_on_the_results": {"notes": ["The relaxed crystal is itself among the listed phases, one built by analogy with a form of La₆Mg₂₃Sb.", "No lower state came from starting with parallel or opposed spins."]}, "run_times": {"relaxation_and_ground_state": ["The learned potential PET-MAD, first guess at the structure, which DFT may not use (30 atoms): 11 s on 4 vCPUs (AMD EPYC).", "r²SCAN single point, 2 runs (30 atoms): 14 s (4×4×4 k-mesh, light settings) and 51 s (16 k-points, spin-polarised) on 4 vCPUs.", "r²SCAN single point, 8 runs: from 8 s to 55 s (both of those: 30 atoms, 4×4×4 k-mesh, spin-polarised, light settings) on 16 vCPUs, summing to 3.8 min.", "r²SCAN relaxation (30 atoms, 4×4×4 k-mesh, 4 steps): 38 s on 16 vCPUs (Intel Xeon).", "r²SCAN single point with band energies (30 atoms, 4×4×4 k-mesh, bands at 32 k-points): 15 s on 16 vCPUs (Intel Xeon).", "Together these used 80 vCPU-minutes."]}}